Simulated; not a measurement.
{"formula": "La3Co4P4", "space_group": "Immm", "property": "relaxed structure and formation energy", "method": {"name": "r²SCAN", "program": "dft", "known_error": "On magnetic metals in our tests, it missed measured formation enthalpies by 0.08 eV per atom and volumes by 2% on average. Its competing phases and elements may have used any of our builds. Put on one zero, their energies agreed within 0.13 meV per atom in nine of ten, but about one magnetic run in fifty ended in another state."}, "notes": ["A learned potential took the relaxation's first steps, and DFT finished it. No distortion of lower symmetry was looked for, except any that an order of spins or orbitals brings, so the crystal may be unstable against one.", "The hull is built from a list of measured and predicted phases of these elements, in the same method. Most of those were relaxed by a learned potential and then loosely by DFT, which in a few left the potential's cell as it was.", "In our tests the cohesive energies of 22 transition metals missed by 0.4 eV per atom on average, and a compound carries its elements' errors in proportion.", "The states at the Fermi level are averaged over about 0.1 eV.", "A label such as La1 counts that element's sites, in the structure's order.", "The formation energy is relative to double hcp La, ferromagnetic fcc Co (lower in r²SCAN than its usual form) and black P (measured enthalpies usually start from red P or else from white P, which lies higher).", "Our list of phases has no other structure of this formula, so none was compared.", "r²SCAN puts the magnetic metals Cr, Fe and Co too low in energy beside many of their compounds, so one that has been made can seem unstable, most of all where that element is among its competing phases. In our tests, the formation energies of CoSb, Co₂P, Zr₂Co, HfCo₂, FeGe, FeSi and Cr₃Si lay about 0.1 to 0.2 eV per atom above measured ones, but those of Pt's alloys with Cr or Fe (CrPt₃, FePt, FePt₃ and Fe₃Pt) lay about as far below.", "r²SCAN can give a metal moments that are too large, or that the real one lacks, and can choose the wrong order."], "caution": "Some of these results are doubtful; see the notes after them.", "values": {"formation_energy_eV_per_atom": -0.975, "energy_above_hull_meV_per_atom": 147, "cohesive_energy_eV_per_atom": 5.0, "band_gap_eV": 0.0, "states_at_fermi_level_per_eV_per_atom": 0.73, "unenhanced_sommerfeld_coefficient_mJ_per_K2_per_mol_of_atoms": 1.71, "density_g_per_cm3": 6.85, "volume_Å3_per_atom": 17.11, "magnetic_order": "antiferromagnetic", "kind_of_order_is_decided_in_this_method": false, "net_moment_μB_per_formula_unit": 0.0, "dimensions_of_bonding": 3, "is_polar": false, "nearest_neighbours_Å": {"Co–P": 2.23, "La–P": 2.99, "La–Co": 3.03}, "neighbours": {"La1": "4 Co at 3.06 Å, 8 P at 3.13 Å and 8 La (2 at 3.97, 4 at 3.99 and 2 at 4.09 Å)", "La2": "6 P (2 at 2.99 and 4 at 3.08 Å), 8 Co (2 at 3.03, 4 at 3.09 and 2 at 3.12 Å) and 6 La (2 at 3.97, 2 at 3.99 and 2 at 4.09 Å) [LaP₆ trigonal prism; 1 more P at 3.49 Å]", "Co1": "4 P (2 at 2.32 and 2 at 2.34 Å), 4 Co at 2.85 Å and 4 La (2 at 3.03 and 2 at 3.12 Å) [CoP₄ tetrahedron, angles 104 to 122°]", "Co2": "3 P (2 at 2.23 and 1 at 2.34 Å) and 6 La (2 at 3.06 and 4 at 3.09 Å) [CoP₃ trigonal plane]", "P1": "2 Co at 2.23 Å (126° apart), 1 P at 2.56 Å and 6 La (2 at 2.99 and 4 at 3.13 Å)", "P2": "5 Co (2 at 2.32 and 3 at 2.34 Å) and 4 La at 3.08 Å"}, "lowest_mixture_of_other_formulas": [{"formula": "LaP", "space_group": "Fm-3m", "share_of_atoms": 0.455, "formation_energy_eV_per_atom": -1.823, "structure_is_from": "the Materials Project"}, {"formula": "LaCo5P3", "space_group": "Cmcm", "share_of_atoms": 0.409, "formation_energy_eV_per_atom": -0.718, "structure_is_from": "the Materials Project"}, {"formula": "Co", "share_of_atoms": 0.136}], "energy_above_that_mixture_meV_per_atom": 147}, "structure": {"cell": {"a": 3.975, "b": 4.093, "c": 23.142}, "sites": [["La", "2a", 0, 0, 0], ["La", "4j", 0.5, 0, 0.1497], ["Co", "4i", 0, 0, 0.2488], ["Co", "4j", 0.5, 0, 0.4014], ["P", "4i", 0, 0, 0.4447], ["P", "4j", 0.5, 0, 0.3003]], "relaxed_in": "r²SCAN", "before_relaxation": {"source": "a calculated one from the Open Quantum Materials Database", "space_group": "Immm", "cell": {"a": 3.974, "b": 4.057, "c": 23.214}, "sites": [["La", "2a", 0, 0, 0], ["La", "4j", 0.5, 0, 0.1481], ["Co", "4i", 0, 0, 0.2487], ["Co", "4j", 0.5, 0, 0.402], ["P", "4i", 0, 0, 0.4463], ["P", "4j", 0.5, 0, 0.3015]]}}, "notes_on_the_results": {"notes": ["Through its 8 P, La1 shares faces with 4 La, edges with 8 La and 4 Co, and corners with 8 La and 8 Co. Through its 6 P, La2 shares faces with 2 La, edges with 4 La and 8 Co, and corners with 8 La (La–P–La 136 to 138°) and 8 Co. Through its 4 P, Co1 shares edges with 4 La and 4 Co, and corners with 8 La and 8 Co (Co–P–Co 118 to 122°). Through its 3 P, Co2 shares edges with 6 La, and corners with 4 La and 6 Co (Co–P–Co 119 to 126°).", "The magnetic order is undecided, since the lowest states are too close to rank with confidence."]}, "run_times": {"relaxation_and_ground_state": ["The learned potential PET-OMat, first guess at the structure, which DFT may not use (11 atoms): 9 s on 4 vCPUs (AMD EPYC).", "r²SCAN single point, 3 runs (11 atoms, spin-polarised): from 1.8 min (240 k-points, light settings) to 2.5 min (49 k-points) on 4 vCPUs (AMD EPYC), summing to 6.9 min.", "r²SCAN relaxation, 2 runs (spin-polarised): 12 s (11 atoms, 200 k-points, 6 steps) and 3.5 min (22 atoms, 100 k-points, 8 steps) on 16 vCPUs.", "r²SCAN single point, 5 runs (11 atoms, 240 k-points, light settings): from 12 s to 51 s (spin-polarised) on 4 vCPUs (AMD EPYC), summing to 2.5 min.", "r²SCAN single point, 20 runs (spin-polarised): from 6 s (11 atoms, 256 k-points, light settings) to 3.5 min (22 atoms, 400 k-points) on 16 vCPUs, summing to 14 min.", "r²SCAN single point with band energies (22 atoms, 400 k-points, bands at 134 k-points, spin-polarised): 2.9 min on 16 vCPUs (Intel Xeon).", "Together these used 6.2 vCPU-hours."]}}